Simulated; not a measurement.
{"formula": "NaPtIn5", "space_group": "P4/mmm", "property": "plasma frequency and Fermi velocity", "method": {"name": "r²SCAN", "program": "The DFT code and BoltzTraP2 26.3.1", "known_error": "In our tests on 28 metals, its plasma frequencies missed the measured ones by 13% in the median and were mostly too high, most of all in the magnets Fe and FeSn, at 1.7 and 2.6 times the measured."}, "notes": ["BoltzTraP2 interpolated the bands from 320 irreducible k-points. The sums over the Fermi surface are at 300 K, without spin–orbit coupling. The plasma frequency is Drude's, unscreened. All electrons are taken to have one mean free path λ, which isn't calculated. Correlations that make electrons heavier are left out."], "values": {"plasma_frequency_eV": 6.01, "rms_fermi_velocity_1e5_m_per_s": 9.39, "resistivity_times_mean_free_path_1e-16_ohm_m2": 13.8, "lowest_plasma_frequency_eV": 5.92, "highest_plasma_frequency_eV": 6.05, "resistivity_times_mean_free_path_along_best_axis_1e-16_ohm_m2": 13.5, "resistivity_times_mean_free_path_along_worst_axis_1e-16_ohm_m2": 14.0}, "structure": {"cell": {"a": 4.689, "c": 7.464}, "sites": [["Na", "1a", 0, 0, 0], ["Pt", "1b", 0, 0, 0.5], ["In", "1c", 0.5, 0.5, 0], ["In", "4i", 0, 0.5, 0.2941]], "relaxed_in": "r²SCAN", "starting_structure": "a calculated one from the Alexandria database"}, "ground_state": {"method": "r²SCAN", "program": "dft", "energy_above_hull_meV_per_atom": 33, "magnetic_order": "none"}, "notes_on_the_results": {"notes": ["The plasma frequency is 6.05 eV in the ab plane and 5.92 along c, with a root mean square of 6.01. On their own k-mesh, these sums have 0.37 states per eV and atom at the Fermi level.", "The resistivity times λ is 14.0 × 10⁻¹⁶ Ω m² in the ab plane and 13.5 along c, with a harmonic mean of 13.8."]}, "run_times": {"this_property": ["r²SCAN single point with band energies, 2 runs (7 atoms, 294 k-points): 18 s (bands at 60 k-points) and 20 s (bands at 128 k-points) on 4 vCPUs (Intel Xeon).", "r²SCAN single point with band energies, 3 runs (7 atoms, 294 k-points, bands at 320 k-points): 8 to 12 s each on 16 vCPUs (Intel Xeon), summing to 32 s.", "BoltzTraP2, band interpolation and Boltzmann transport, 3 runs (7 atoms): from 8 s (5 bands, 60 irreducible k-points) to 9 s (6 bands, 320 irreducible k-points) on 4 vCPUs (AMD EPYC), summing to 25 s.", "Together these used 13 vCPU-minutes."]}}